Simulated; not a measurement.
{"formula": "Ta6W5Ga", "space_group": "Immm", "property": "plasma frequency and Fermi velocity", "method": {"name": "r²SCAN", "program": "The DFT code and BoltzTraP2 26.3.1", "known_error": "In our tests on 28 metals, its plasma frequencies missed the measured ones by 13% in the median and were mostly too high, most of all in the magnets Fe and FeSn, at 1.7 and 2.6 times the measured."}, "notes": ["BoltzTraP2 interpolated the bands from 1178 irreducible k-points. The sums over the Fermi surface are at 300 K, without spin–orbit coupling. The plasma frequency is Drude's, unscreened. All electrons are taken to have one mean free path λ, which isn't calculated. Correlations that make electrons heavier are left out."], "values": {"plasma_frequency_eV": 4.37, "rms_fermi_velocity_1e5_m_per_s": 4.49, "resistivity_times_mean_free_path_1e-16_ohm_m2": 12.3, "lowest_plasma_frequency_eV": 4.1, "highest_plasma_frequency_eV": 4.67, "resistivity_times_mean_free_path_along_best_axis_1e-16_ohm_m2": 10.5, "resistivity_times_mean_free_path_along_worst_axis_1e-16_ohm_m2": 13.9}, "structure": {"cell": {"a": 4.548, "b": 6.451, "c": 13.719}, "sites": [["Ta", "4g", 0, 0.2438, 0], ["Ta", "8l", 0, 0.2524, 0.3324], ["W", "2b", 0, 0.5, 0.5], ["W", "4i", 0, 0, 0.1679], ["W", "4j", 0.5, 0, 0.3385], ["Ga", "2c", 0.5, 0.5, 0]], "relaxed_in": "r²SCAN", "starting_structure": "a calculated one from the Alexandria database"}, "ground_state": {"method": "r²SCAN", "program": "dft", "energy_above_hull_meV_per_atom": 57, "magnetic_order": "none"}, "notes_on_the_results": {"notes": ["The plasma frequency is 4.67 eV along b, 4.33 along c and 4.10 along a, with a root mean square of 4.37. On their own k-mesh, these sums have 0.61 states per eV and atom at the Fermi level.", "The resistivity times λ is 10.5 × 10⁻¹⁶ Ω m² along b, 13.2 along a and 13.9 along c, with a harmonic mean of 12.3."]}, "run_times": {"this_property": ["r²SCAN single point with band energies, 7 runs (12 atoms, 240 k-points): from 12 s (bands at 77 k-points) to 39 s (bands at 1,178 k-points) on 16 vCPUs (AMD EPYC), summing to 2.8 min.", "BoltzTraP2, band interpolation and Boltzmann transport, 4 runs (12 atoms, 9 bands): from 6 s (77 irreducible k-points) to 14 s (1,178 irreducible k-points) on 4 vCPUs (AMD EPYC), summing to 35 s.", "Together these used 47 vCPU-minutes."]}}